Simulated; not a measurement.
{"formula": "MgB2", "space_group": "P6/mmm", "property": "sound speeds, the Debye temperature, and rough estimates of the thermal conductivity", "method": {"name": "Christoffel's equation for sound, starting from the crystal as relaxed in revTPSS", "program": "VASP 6.6.1", "run_in": "revTPSS", "by_quantity": ["Debye temperature, longitudinal speed of sound, transverse speed of sound: revTPSS, from the elastic constants"], "in_general": "The elastic constants, from strained cells in the ground state's own method, give the speeds and the Debye temperature. Cahill's model gives the conductivity of a glass, and Slack's formula a rough one for the crystal, with no scattering calculated and the anharmonicity guessed from Poisson's ratio. In our test on 51 measured crystals, with r²SCAN's elastic constants, Slack's was typically off by a factor of 2.6, either way. The ground state's own program gives the stresses. Our own scripts fit the elastic constants to them, and apply the published formulas."}, "values": {"longitudinal_sound_speed_of_a_polycrystal_in_km/s": 10.9, "shear_sound_speed_of_a_polycrystal_in_km/s": 6.84, "Debye_mean_of_the_sound_speeds_in_km/s": 7.36, "highest_sound_speed_in_any_direction_in_km/s": 12.71, "lowest_sound_speed_in_any_direction_in_km/s": 5.41, "acoustic_impedance_of_a_polycrystal_in_MRayl": 29.1, "Debye_temperature_from_the_elastic_constants_in_K": 1034, "least_lattice_thermal_conductivity_at_300_K_by_Cahill's_model_in_W/(m_K)": 1.75, "lattice_thermal_conductivity_at_300_K_by_Slack's_formula_in_W/(m_K)": null}, "structure": {"cell": {"a": 3.068, "c": 3.499}, "sites": [["Mg", "1a", 0, 0, 0], ["B", "2d", "1/3", "2/3", 0.5]], "relaxed_in": "revTPSS", "starting_structure": "a measured one from the Crystallography Open Database"}, "notes_on_the_results": {"notes": ["Sound, from the elastic constants by VASP's revTPSS: in a polycrystal 10.90 km/s lengthwise and 6.84 in shear, from a bulk modulus of 151 GPa, a shear modulus of 125 GPa and a density of 2.67 g/cm³. Its acoustic impedance is 29.1 MRayl.", "The three waves' speeds in km/s are 12.71, 8.37 and 5.41 along a; 9.98, 5.41 and 5.41 along c. Over all directions they range from 5.41 to 12.71.", "Debye temperature: 1034 K, from a mean speed of 7.36 km/s, which is over the single crystal's directions and weights the slowest waves most.", "Cahill's model gives 1.75 W/(m K) at 300 K for the conductivity that its lattice would have as a glass, which is roughly the least that it could have.", "In revTPSS it is a metal, whose electrons carry and scatter heat, so Slack's estimate is left out."]}, "run_times": {"this_calculation": ["The learned potential PET-OMat, finite-difference Hessian to precondition DFT's relaxation, 4 runs (3 atoms): 1 to 13 s each on 4 vCPUs (Intel Xeon), summing to 26 s.", "VASP, revTPSS relaxation in a fixed cell for the elastic constants, 4 runs (3 atoms, 12,096 k-points): from 29 s (1 step) to 5.4 min (4 steps) on 16 vCPUs, summing to 11 min.", "Together these used 3.0 vCPU-hours."]}}